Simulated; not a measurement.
{"formula": "Ge3TeSe2", "space_group": "P3m1", "property": "point defect", "of": {"defect": "F on Te's site"}, "method": {"name": "r²SCAN+rVV10 supercell at one k-point, searched from several starting structures in PBEsol, corrected for its size, and set against HSE06's band edges", "program": "VASP 6.6.1, with our DFT code for the band edges and the permittivity, and pydefect 0.10.1 for the correction"}, "notes": ["Charges from +1 to −1 were calculated, in a supercell of 54 atoms whose images lie 12.0 Å apart. There, at one mean-value k-point, away from Γ, VASP relaxed twelve defect structures with PBEsol, and then, with r²SCAN+rVV10, the best at each charge that the defect held. A relaxation stops, often at its first step in the second functional, once it is predicted to gain under 4 meV more in the first or 8 meV in the second, and that gain is counted. One that runs out of steps may have up to 50 meV left. The size correction (after Kumagai and Oba) uses a static permittivity of 35 to 99 by axis.", "Each charge's spin was chosen at a k-point that splits degenerate levels, and in PBEsol unless another came close there, so a higher one may be the true one. Only the nearest neighbours are listed, so longer bonds may be left out.", "The remaining notes are on the crystal's structure and ground state.", "Without spin–orbit coupling, a narrow gap in r²SCAN+rVV10 of a compound of Sb, Te, Hg or Tl can be too wide as well as too narrow.", "With spin–orbit coupling a gap in r²SCAN+rVV10 is usually too narrow, so it needn't be nearer the real one than the gap without."], "caution": "Some of these results are doubtful; see the notes after them.", "values": {"host_band_gap_eV": 0.69, "stable_charges": [1, -1], "transition_levels": [{"charges": "+1/-1", "above_valence_band_eV": 0.38, "below_conduction_band_eV": 0.32}], "formation_energy_with_fermi_level_at_valence_band_top_eV": {"+1": 1.14, "0": 1.8, "-1": 1.9}, "formation_energy_with_fermi_level_in_mid_gap_eV": 1.49, "growth_for_these_energies": {"favours_the_defect": "most", "chemical_potentials_from_elements_at_0_K_eV": {"F": -3.33, "Te": -0.14}, "in_equilibrium_with": ["the phases into which the crystal would decompose, in its place", "elemental Ge", "solid GeTe from Alexandria", "solid Ge₃F₈ from the Materials Project"]}}, "structure": {"cell": {"a": 4.007, "c": 10.456}, "sites": [["Ge", "1a", 0, 0, 0], ["Ge", "1b", "1/3", "2/3", 0.323], ["Ge", "1c", "2/3", "1/3", 0.6801], ["Te", "1a", 0, 0, 0.4702], ["Se", "1b", "1/3", "2/3", 0.8038], ["Se", "1c", "2/3", "1/3", 0.1246]], "relaxed_in": "r²SCAN+rVV10", "starting_structure": "a calculated one from the Open Quantum Materials Database"}, "ground_state": {"method": "r²SCAN+rVV10", "program": "our DFT code", "energy_above_hull_meV_per_atom": 55, "magnetic_order": "none"}, "notes_on_the_results": {"notes": ["Aligned by the mean electrostatic potential, HSE06's valence-band top lies 0.06 eV below r²SCAN+rVV10's, and its conduction-band bottom 0.09 eV above r²SCAN+rVV10's, whose gap is 0.54 eV with the supercell's settings. These values leave out spin–orbit coupling, which narrows the ground state's gap by 0.12 eV. Unless it is said below, a deep level stays put while those edges move, so its depth changes by that edge's shift.", "The level (+1/−1) takes more than one electron at once (negative U), and there the charge 0 lies 0.28 eV higher.", "At a charge of +1, it has 2 Ge at 2.05 to 2.12 Å, where Te had 6 Ge at 2.78 to 3.19 Å (of which 4 Ge are now 3.14 to 3.98 Å away), and lies 0.9 Å off the site. At a charge of −1, it has 4 Ge at 1.95 to 3.23 Å, where Te had 6 Ge at 2.78 to 3.19 Å (of which 2 Ge are now 3.67 to 4.06 Å away), and lies 1.2 Å off the site, and one Ge atom has moved 1.4 Å towards the defect's site.", "These energies put the crystal 55 meV per atom above its competing phases of other formulas, so it is taken as level with them, which narrows the chemical potentials' range or fixes them.", "The spin isn't settled, since with two unpaired electrons the charge of −1 lies only about 0.02 eV higher than with none.", "F₂ is taken as no richer than at 1000 K and 1 bar, and all else is at 0 K. No growth is in equilibrium with so unstable a crystal. Its own atoms' chemical potentials are on average 0.06 eV higher than those that are used, and one element's may be many times that, which would shift the formation energies, but not the levels."], "on_the_method": {"known_error": "Twenty donors' levels were 0.15 eV from measured ones on average, but the seven deeper than 0.1 eV were 0.4 off and the worst 1.4; formation energies were 0.5 eV off for Schottky and Frenkel pairs, nearly all in halides, and a like calculation of neutral oxygen vacancies was 0.8 eV off."}}, "run_times": {"this_property": ["Our DFT code, r²SCAN single point, 2 runs (6 atoms): 5 s (72 k-points) and 8 s (243 k-points) on 4 vCPUs.", "Our DFT code, r²SCAN single point with band energies (6 atoms, 192 k-points, bands at 124 k-points): 11 s on 16 vCPUs (Intel Xeon).", "Our DFT code, r²SCAN single point with band energies, 2 runs (6 atoms, 192 k-points): 6 s (bands at 15 k-points) and 14 s (bands at 39 k-points) on 4 vCPUs.", "Our DFT code, HSE06 single point with band energies, 2 runs (6 atoms, 144 k-points): 58 s (bands at 1 k-point) and 1.9 min (bands at 5 k-points) on 16 vCPUs.", "Our DFT code, r²SCAN single point with band energies (6 atoms, 144 k-points, bands at 4 k-points): 9 s on 4 vCPUs (Intel Xeon Platinum 8488C).", "Our DFT code, r²SCAN DFPT Γ-point phonons, permittivity and Born charges with their ground state (6 atoms, 243 k-points, 1,125-point k-mesh for the density and further k-points of its own for the field's response): 12 min on 4 vCPUs (Intel Xeon Platinum 8488C).", "pydefect, finite-size charge corrections, 12 runs: 2 to 3 s each on 4 vCPUs (AMD EPYC), summing to 31 s.", "Its runs, timed or not, include those on the perfect crystal, and any on an element, but not those behind its hull of competing phases."]}}